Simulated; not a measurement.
{"formula": "La2ScVS6", "space_group": "P2_1/c", "property": "band gap", "method": {"name": "HSE06, without phonons or spin–orbit coupling", "program": "dft", "known_error": "In our tests on 44 magnetic insulators of 3d metals, HSE06 missed the measured gap, mostly an edge of absorption, by 0.7 eV on average, and was usually too wide."}, "notes": ["HSE06 can open a false gap in a magnetic chalcogenide, pnictide or intermetallic compound of V, Cr, Fe, Co or Ni that is really a metal, or make a real gap far too wide: in one of our tests three times the measured one.", "The remaining notes are on the crystal's structure and ground state.", "r²SCAN can choose the wrong magnetic order, or give one to a crystal that really has none."], "caution": "The crystal's structure or ground state is in some doubt; see the notes after the results.", "structure": {"cell": {"a": 6.491, "b": 7.108, "c": 11.44, "beta": 124.08}, "sites": [["La", "4e", 0.2832, 0.092, 0.7505], ["Sc", "2a", 0, 0, 0], ["V", "2d", 0.5, 0, 0.5], ["S", "4e", 0.1508, 0.0235, 0.2568], ["S", "4e", 0.242, 0.6866, 0.0525], ["S", "4e", 0.3746, 0.1957, 0.0526]], "relaxed_in": "r²SCAN", "starting_structure": "a calculated one from the Alexandria database"}, "values": {"band_gap_eV": 1.6, "gap_type": "direct", "valence_top_at": "Γ", "conduction_bottom_at": "Γ", "least_direct_gap_eV": 1.6}, "ground_state": {"method": "r²SCAN", "program": "dft", "energy_above_hull_meV_per_atom": 14, "band_gap_eV": 0.19, "magnetic_order": "ferromagnetic"}, "notes_on_the_results": {"notes": ["Both edges belong to the majority spin.", "The remaining notes are on the crystal's structure and ground state.", "The gap depends on the magnetic order: on the k-points of the final runs in r²SCAN, an order with opposed spins at +1.4 meV per V has a gap about 0.3 eV wider than the given order's.", "Calculated moments can open a gap as narrow as this crystal's in one that is really a metal, as r²SCAN's do in TaSe₂, though a real gap may also be wider."]}, "run_times": {"this_property": ["HSE06 single point with band energies (20 atoms, 24 k-points, bands at 4 k-points, spin-polarised): 2.1 min on 16 vCPUs (AMD EPYC)."]}}